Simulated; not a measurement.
{"formula": "MnSnO3", "space_group": "R-3", "property": "electronic permittivity and Born charges", "method": {"name": "HSE06 perturbation theory, with the ions held, on the structure from r²SCAN+U (U = 1.7 eV on Mn), in its magnetic order", "program": "dft", "known_error": "In our tests of HSE06 on 15 magnetic insulators, beside four in which it gave no value or didn't finish, the electronic permittivity was typically 6% from the measured one, and no crystal's mean error was much over 10%, except in two compounds of Eu, whose values were 20 and 51% too high."}, "notes": ["The indices and the reflectance, at normal incidence, hold well below the gap and above the vibrations, and the polarisability is by Clausius and Mossotti's relation. A single permittivity is a mean over directions, and the single index and the reflectance follow from the mean electronic permittivity. The principal indices are listed lowest first, and the birefringence is their spread.", "Tensors have x along a and y in the plane of a and b, and a Born tensor is that of the atom at its site's listed position, with a row for each direction of the field.", "The structure's stability wasn't tested in HSE06.", "The values leave out spin–orbit coupling.", "The remaining notes are on the crystal's structure and ground state.", "In our tests on oxides of divalent Mn or Ni, the gap in r²SCAN with a U was mostly too narrow, by up to 1.8 eV.", "r²SCAN+U can choose the wrong magnetic order, or give one to a crystal that really has none."], "caution": "Some of these results are doubtful; see the notes after them.", "values": {"electronic_permittivity": 3.99, "refractive_index": 2.0, "principal_refractive_indices": [1.952, 2.021, 2.021], "birefringence": 0.069, "reflectance_below_the_gap": 0.111, "electronic_polarisability_Å3_per_formula_unit": 7.21, "electronic_permittivity_tensor": [[4.08, 0, 0], [0, 4.08, 0], [0, 0, 3.81]], "born_charges_e": [{"site": "Mn", "mean": 2.5, "tensor": [[2.45, 0.04, 0], [-0.04, 2.45, 0], [0, 0, 2.59]]}, {"site": "Sn", "mean": 3.97, "tensor": [[4.21, -0.03, 0], [0.03, 4.21, 0], [0, 0, 3.51]]}, {"site": "O", "mean": -2.16, "tensor": [[-2.01, 0.04, -0.35], [0.05, -2.43, -0.13], [-0.45, -0.2, -2.03]]}]}, "structure": {"cell": {"a": 5.371, "c": 14.531}, "sites": [["Mn", "6c", 0, 0, 0.1375], ["Sn", "6c", 0, 0, 0.3485], ["O", "18f", 0.0172, 0.3091, 0.2541]], "relaxed_in": "r²SCAN+U (U = 1.7 eV on Mn)", "starting_structure": "a measured one from the Crystallography Open Database"}, "ground_state": {"method": "r²SCAN+U", "program": "dft", "energy_above_hull_meV_per_atom": 1, "magnetic_order": "antiferromagnetic"}, "notes_on_the_results": {"notes": ["The field's k-mesh was a little too coarse. So HSE06's response is corrected by half of the change that PBEsol+U shows from that mesh to a converged one, since HSE06's electronic permittivity changed by about that share in our tests. Uncorrected, the mean electronic permittivity is 3.97."]}, "run_times": {"this_property": ["HSE06 single point (10 atoms, 50 k-points, spin-polarised): 45 s on 16 vCPUs (AMD EPYC).", "HSE06 DFPT permittivity and Born charges with their ground state (10 atoms, 50 k-points, spin-polarised): 9.6 min on 16 vCPUs (AMD EPYC).", "PBEsol+U single point, 2 runs (10 atoms, spin-polarised): 10 s (98 k-points) and 26 s (7×7×7 k-mesh) on 4 vCPUs (AMD EPYC).", "PBEsol+U single point with band energies (10 atoms, 7×7×7 k-mesh, bands at 91 k-points, spin-polarised): 13 s on 16 vCPUs (AMD EPYC).", "PBEsol+U single point with band energies (10 atoms, 7×7×7 k-mesh, bands at 10 k-points, spin-polarised): 27 s on 4 vCPUs (AMD EPYC).", "PBEsol+U DFPT permittivity and Born charges with their ground state, 2 runs (10 atoms, spin-polarised): 33 s (50 k-points) and 2.8 min (6×6×6 k-mesh, 6×6×6 k-mesh for the field's response in a reduced basis) on 16 vCPUs (AMD EPYC).", "Together these used 3.8 vCPU-hours."]}}